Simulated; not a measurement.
{"series": "A radical breaks one of a surface atom's bonds (the etchant: H; the surface: Si(110), with one F on each top Si atom; the site: 1; the atom's end groups: F₂; the atom's bonds to the solid: 2; the atom that the radical attacks: the reacting one; the earlier steps: 1 × F₂; the kind of bond: one to the solid)", "what_changes": "the bond", "about": "These values are gathered from the members' own records, and the series may have further members that aren't given here. A pair of members is compared in the methods that have both. The methods disagree on it if two put it in opposite orders, each by more than any stated margin, and it's otherwise too close to tell if one is within that margin. Signs are counted likewise. A percentage is null where the mean size is within the margin. Agreement between methods doesn't show that they're right.", "quantities": [{"quantity": "the reaction energy, in eV", "methods_and_checks": [{"for": ["to *Si (a back bond)"], "about": "Plane-wave PAW DFT on slabs in VASP 6.6.1, with no zero-point terms. A learned potential proposed the structures, r²SCAN+rVV10 converged them, and any other method is a single point on those. For five abstractions of H from silanes and germane by H or Br atoms in the gas, whose measured activation energies are 0.03 to 0.22 eV, r²SCAN+rVV10 and HSE06-D3(BJ) gave no barrier, and CCSD(T) on r²SCAN+rVV10's paths was 67% too low, so all missed our mark. The highest step of one atom's removal didn't predict the measured activation energies of eight whole etches of Si and SiO₂, and missed our mark. Three of those, all by halogens or their atoms, had a stage for which no path to a stable product was found, and the other five were off by 0.8 eV on average (about 80%). These checks, and any counts of repeated searches, are from calculations in our DFT code, another code. The quickest 26 of 28 steps that were searched afresh in both codes had the same sort of outcome, though in one a search found only a part of the path. Their r²SCAN+rVV10 barriers and other energies differed by a mean 0.018 eV (under 2%), and by at most 0.05 eV but for two reaction energies (0.13 and 0.28 eV), whose searches probably found different products. The other 2 weren't compared. RPBE has no dispersion term, so can put a state that dispersion binds, as it does a large adsorbed molecule, far too high. The methods' agreement is therefore also counted without it."}, {"for": ["to *SiF (a chain bond)"], "about": "Plane-wave PAW DFT on slabs in VASP 6.6.1, with no zero-point terms. A learned potential proposed the structures, r²SCAN+rVV10 converged them, and any other method is a single point on those. For five abstractions of H from silanes and germane by H or Br atoms in the gas, whose measured activation energies are 0.03 to 0.22 eV, r²SCAN+rVV10 and HSE06-D3(BJ) gave no barrier, and CCSD(T) on r²SCAN+rVV10's paths was 67% too low, so all missed our mark. The highest step of one atom's removal didn't predict the measured activation energies of eight whole etches of Si and SiO₂, and missed our mark. Three of those, all by halogens or their atoms, had a stage for which no path to a stable product was found, and the other five were off by 0.8 eV on average (about 80%). These checks, and any counts of repeated searches, are from calculations in our DFT code, another code. The quickest 26 of 28 steps that were searched afresh in both codes had the same sort of outcome, though in one a search found only a part of the path. Their r²SCAN+rVV10 barriers and other energies differed by a mean 0.018 eV (under 2%), and by at most 0.05 eV but for two reaction energies (0.13 and 0.28 eV), whose searches probably found different products. The other 2 weren't compared. RPBE has no dispersion term, so can put a state that dispersion binds, as it does a large adsorbed molecule, far too high. The methods' agreement is therefore also counted without it. A value “on a cluster” is a hybrid's on the slab, corrected to the named method on a cluster that is cut from it, and so isn't independent of that hybrid's."}], "members": [{"member": "to *Si (a back bond)", "note": "Its own record lists a doubt. A search for the etchant's first reaction there has a record of its own. Earlier steps pressed their atoms into a tight place, and the value includes the relief of any strain there.", "r²SCAN+rVV10": -1.92, "HSE06-D3(BJ)": -1.93, "rev-vdW-DF2": -2.05, "RPBE": -2.29}, {"member": "to *SiF (a chain bond)", "note": "Its own record lists a doubt. Earlier steps pressed their atoms into a tight place, and the value includes the relief of any strain there.", "r²SCAN+rVV10": -1.31, "CCSD(T) on a cluster": -1.26, "HSE06-D3(BJ)": -1.26, "rev-vdW-DF2": -1.35, "RPBE": -1.0, "ωB97M-V on a cluster": -1.28}], "agreement": {"margin": 0.03, "all methods but RPBE and CCSD(T) on a cluster and ωB97M-V on a cluster": {"on_each_member's_sign": {"agree": 2, "disagree": 0}, "on_each_pair's_order": {"agree": 1, "disagree": 0}}, "all methods": {"on_each_member's_sign": {"agree": 2, "disagree": 0}, "on_each_pair's_order": {"agree": 1, "disagree": 0}}, "HSE06-D3(BJ) against r²SCAN+rVV10": {"on_each_member's_sign": {"agree": 2, "disagree": 0}, "on_each_pair's_order": {"agree": 1, "disagree": 0}, "mean_difference": 0.02, "mean_absolute_difference_as_percent_of_the_mean_size": 1.9, "mean_absolute_difference_in_changes_between_members_as_percent_of_their_mean_size": 9.8}, "rev-vdW-DF2 against r²SCAN+rVV10": {"on_each_member's_sign": {"agree": 2, "disagree": 0}, "on_each_pair's_order": {"agree": 1, "disagree": 0}, "mean_difference": -0.085, "mean_absolute_difference_as_percent_of_the_mean_size": 5.3, "mean_absolute_difference_in_changes_between_members_as_percent_of_their_mean_size": 14.8}, "RPBE against r²SCAN+rVV10": {"on_each_member's_sign": {"agree": 2, "disagree": 0}, "on_each_pair's_order": {"agree": 1, "disagree": 0}, "mean_difference": -0.03, "mean_absolute_difference_as_percent_of_the_mean_size": 21.1, "mean_absolute_difference_in_changes_between_members_as_percent_of_their_mean_size": 111.5}}}]}